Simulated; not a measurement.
{"material": "Ni2ZnGe", "structure_type": "space group Fm-3m", "space_group": "Fm-3m (225)", "method": "Plane-wave PAW DFT, on a perfect, fully ordered crystal. r²SCAN, PBEsol and RPBE each relaxed it at 0 K within its space group, and searched its primitive cell for a lower electronic or magnetic state. Each keeps its own lattice. The main method is r²SCAN, whose lattice and moments any further method takes, with no such search. Spin–orbit coupling is left out unless it's named. Each film or square line is a flawless single crystal at 295 K, with the bulk's bands, and with walls that are assumed to scatter every electron diffusely. Grain boundaries, liners, surface states and confinement are left out, so the narrowest widths only show that model's limit. It's solved in the relaxation-time approximation, in which each state takes the transport time of the nearest patch of the Fermi surface in the bulk's full Boltzmann solution for scattering by phonons. A mean is over 192 evenly spread orientations, as for long grains in series.", "lab_check": "This model passed its lab check on elemental metals' films. With diffuse faces the main method differed from 16 measured rises in resistivity of thin single-crystal films, of 6 elemental metals and nearly all from one laboratory, by 39% on average (12 too low), where our limit for passing is 50%, and gave about half of the one magnet's. It differed from 12 less certain values by a factor of 1.5 on average. An earlier study of this model missed a stricter limit on more films. Lines are unchecked. No compound has a firm check.", "conventional_cell_by_method": {"r²SCAN": {"a_A": 5.7356}, "PBEsol": {"a_A": 5.7246}, "RPBE": {"a_A": 5.875}}, "primitive_cell_in_r²SCAN": {"vectors_A": [[0.0, 2.8678, 2.8678], [2.8678, 0.0, 2.8678], [2.8678, 2.8678, 0.0]], "fractional_sites": [["Ni", 0.25, 0.25, 0.25], ["Ni", 0.75, 0.75, 0.75], ["Zn", 0.0, 0.0, 0.0], ["Ge", 0.5, 0.5, 0.5]]}, "largest_difference_from_a_fuller_solution_on_the_Cartesian_axes_at_5_to_20_nm_percent": {"r²SCAN": 0.8, "PBEsol": 0.9, "RPBE": 1.1}, "widths_nm": [2, 3, 4, 5, 7, 10, 15, 20, 30, 50], "mean_resistivity_uohm_cm": {"r²SCAN": {"bulk": 14.2, "film": [32.4, 26.9, 24.0, 22.2, 20.0, 18.2, 16.9, 16.2, 15.5, 14.9], "line": [51.3, 39.5, 33.4, 29.7, 25.3, 22.0, 19.4, 18.0, 16.7, 15.7]}, "PBEsol": {"bulk": 16.5, "film": [35.0, 29.4, 26.4, 24.5, 22.3, 20.5, 19.2, 18.5, 17.8, 17.3], "line": [53.8, 41.9, 35.7, 32.0, 27.6, 24.3, 21.6, 20.3, 19.0, 18.0]}, "RPBE": {"bulk": 31.2, "film": [50.6, 44.3, 41.0, 39.0, 36.6, 34.9, 33.6, 32.9, 32.3, 31.8], "line": [69.5, 56.8, 50.3, 46.4, 41.9, 38.5, 36.0, 34.7, 33.5, 32.5]}}, "least_and_most_of_the_orientations_tried_in_r²SCAN_uohm_cm": {"film": {"5 nm": [19.4, 24.8], "10 nm": [16.7, 19.6], "20 nm": [15.4, 16.8]}, "line": {"5 nm": [26.2, 32.7], "10 nm": [20.2, 23.8], "20 nm": [17.2, 19.0]}}, "by_top_face_in_r²SCAN_uohm_cm": {"(001), with the current along [110]": {"film": {"5 nm": 24.8, "10 nm": 19.6, "20 nm": 16.8}, "line": {"5 nm": 30.0, "10 nm": 22.1, "20 nm": 18.0}}, "(001), with the current at right angles to [110]": {"film": {"5 nm": 24.8, "10 nm": 19.6, "20 nm": 16.8}, "line": {"5 nm": 30.0, "10 nm": 22.1, "20 nm": 18.0}}, "(110), with the current along [1-10]": {"film": {"5 nm": 19.4, "10 nm": 16.7, "20 nm": 15.4}, "line": {"5 nm": 30.0, "10 nm": 22.1, "20 nm": 18.0}}, "(110), with the current at right angles to [1-10]": {"film": {"5 nm": 22.3, "10 nm": 18.6, "20 nm": 16.4}, "line": {"5 nm": 32.6, "10 nm": 23.6, "20 nm": 18.8}}, "(111), with the current along [10-1]": {"film": {"5 nm": 21.8, "10 nm": 18.0, "20 nm": 16.0}, "line": {"5 nm": 29.9, "10 nm": 22.1, "20 nm": 18.1}}, "(111), with the current at right angles to [10-1]": {"film": {"5 nm": 21.8, "10 nm": 18.0, "20 nm": 16.0}, "line": {"5 nm": 28.8, "10 nm": 21.5, "20 nm": 17.8}}}, "mean_resistivity_of_a_10_nm_line": {"range_across_methods_as_percent_of_their_mean": 59.0, "over_copper's_in_the_same_functional": {"r²SCAN": 2.71, "PBEsol": 3.02, "RPBE": 4.44}}, "mean_resistivity_of_a_5_nm_line": {"range_across_methods_as_percent_of_their_mean": 46.0, "over_copper's_in_the_same_functional": {"r²SCAN": 2.04, "PBEsol": 2.23, "RPBE": 3.01}}, "run_times": ["r²SCAN relaxation of the crystal, with a search for lower electronic states, in the DFT code (4 atoms): 37 s on 32 vCPUs (AMD EPYC 9755).", "PBEsol relaxation of the crystal, with a search for lower electronic states, in the DFT code (4 atoms): 26 s on 32 vCPUs (AMD EPYC 9755).", "RPBE relaxation of the crystal, with a search for lower electronic states, in the DFT code (4 atoms): 23 s on 32 vCPUs (Intel Xeon).", "r²SCAN phonons and phonon-limited resistivity, in the DFT code (4 atoms): 714 s on 32 vCPUs (AMD EPYC 9755).", "PBEsol phonons and phonon-limited resistivity, in the DFT code (4 atoms): 87 s on one H100.", "RPBE phonons and phonon-limited resistivity, in the DFT code (4 atoms): 333 s on 32 vCPUs (AMD EPYC)."]}